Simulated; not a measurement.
{"formula": "SrNi2BiSb", "space_group": "P2_1/m", "property": "band gap", "method": {"name": "HSE06, without phonons or spin–orbit coupling", "program": "dft", "known_error": "In our tests HSE06 closed several narrow gaps, of up to 0.3 eV, and an optical one of 0.75 eV. A zero can also be false where the real crystal has a lower symmetry."}, "structure": {"cell": {"a": 4.597, "b": 4.568, "c": 10.307, "beta": 90.74}, "sites": [["Sr", "2e", 0.2476, 0.25, 0.2332], ["Ni", "2e", 0.2517, 0.25, 0.6355], ["Ni", "2e", 0.7776, 0.25, 0.0001], ["Bi", "2e", 0.7497, 0.25, 0.5005], ["Sb", "2e", 0.2644, 0.25, 0.8807]], "relaxed_in": "r²SCAN", "starting_structure": "a calculated one, made by putting other elements into a structure from the Materials Project or the Crystallography Open Database and relaxing it with the learned potential PET-OMat"}, "values": {"band_gap_eV": 0.0, "band_gap_with_spin_orbit_eV": null}, "ground_state": {"method": "r²SCAN", "program": "dft", "energy_above_hull_meV_per_atom": 60, "band_gap_eV": 0.0, "band_gap_with_spin_orbit_eV": 0.0, "magnetic_order": "none"}, "notes_on_the_results": {"notes": ["HSE06 with spin–orbit coupling wasn't run, since so plain a metal would have no gap with it either."]}, "run_times": {"this_property": ["HSE06 single point with band energies (10 atoms, 72 k-points, bands at 6 k-points): 65 s on 16 vCPUs (Intel Xeon)."]}}